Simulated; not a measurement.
{"formula": "CsBaFe3F12", "space_group": "C2/c", "property": "altermagnetism and spin splitting", "method": {"name": "r²SCAN+U (U = 2.5 eV on Fe)", "program": "dft", "known_error": "Its classing of a given order agreed with a second analysis for all 137 antiferromagnets in our tests, so it is as sure as the calculated order and structure."}, "notes": ["These values belong to the calculated collinear order, which may well not be the real one, and another order would have others.", "The remaining notes are on the crystal's structure and ground state.", "A non-collinear magnetic order, of which none was calculated, may be lower.", "In our tests on five chlorides and bromides, the gap in r²SCAN with a U was up to 1.5 eV too narrow. We have tested no fluoride, whose gap may be several eV too narrow.", "r²SCAN+U can choose the wrong magnetic order, or give one to a crystal that really has none."], "values": {"is_altermagnet": false, "largest_spin_moment_within_a_sphere_μB": 4.03, "best_other_order_less_best_altermagnet_meV_per_magnetic_atom": -14}, "structure": {"cell": {"a": 17.507, "b": 10.051, "c": 14.968, "beta": 124.74}, "sites": [["Cs", "8f", 0.1161, 0.1027, 0.4668], ["Ba", "8f", 0.1291, 0.3684, 0.0009], ["Fe", "8f", 0.0923, 0.1829, 0.7241], ["Fe", "8f", 0.098, 0.4452, 0.2356], ["Fe", "8f", 0.2234, 0.1312, 0.2728], ["F", "4e", 0, 0.3878, 0.25], ["F", "4e", 0, 0.8745, 0.25], ["F", "8f", 0.001, 0.1634, 0.9257], ["F", "8f", 0.02, 0.4091, 0.0845], ["F", "8f", 0.0457, 0.3702, 0.6993], ["F", "8f", 0.1249, 0.0031, 0.2327], ["F", "8f", 0.1442, 0.2646, 0.2747], ["F", "8f", 0.1749, 0.1577, 0.126], ["F", "8f", 0.1729, 0.5016, 0.3803], ["F", "8f", 0.1773, 0.2023, 0.8777], ["F", "8f", 0.1803, 0.2361, 0.6909], ["F", "8f", 0.1956, 0.4832, 0.2122], ["F", "8f", 0.2221, 0.3981, 0.578]], "relaxed_in": "r²SCAN+U (U = 2.5 eV on Fe)", "starting_structure": "a measured one from the Crystallography Open Database"}, "ground_state": {"method": "r²SCAN+U", "program": "dft", "energy_above_hull_meV_per_atom": 2, "magnetic_order": "antiferromagnetic"}, "notes_on_the_results": {"notes": ["In the calculated order, spins are opposed in all of the Fe2–Fe2 pairs at 3.69 Å and in all of the Fe2–Fe3 pairs at 3.70 Å. An element's sites are numbered as they come in the structure. The real crystal's pattern can be another.", "It isn't an altermagnet, since a translation takes one spin's atoms to the other's, which makes the two spins' bands the same at every k-point. Of the orders that were searched, the best altermagnet lies 14 meV per Fe higher. That compares the best order of each sort on the structure and k-points of the search's rougher runs, and so leaves out what each gains by relaxing."]}}